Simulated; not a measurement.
{"formula": "As2TeSe2", "space_group": "C2/m", "property": "doping limits", "method": {"name": "r²SCAN+rVV10 supercells of the charged native defects, at one k-point, corrected for their size, and set against HSE06's band edges", "program": "VASP 6.6.1, with our DFT code for the band edges and the permittivity, and pydefect 0.10.1 for the correction", "known_error": "Where two crystals' limits differed by 0.75 eV or more, the one with the lower value had reached the higher measured carrier density in 26 of 26 p-type pairs, mostly against three oxides, and 36 of 47 n-type ones, and in wide gaps the limits can be too hopeful by 0.7 eV or more."}, "notes": ["The limits are from vacancies of As, Te and Se; interstitial As, Te and Se; the antisites Se on As, Te on As, As on Se and As on Te. Net charges are in brackets, with any spin. With its electrons paired, each is taken at its usual charges. Unpaired electrons are tried where one of those states has a level for them. A listed state needn't be the defect's stable one anywhere in the gap, and at a high charge may include carriers that the host traps beside it. The supercell has 50 atoms, and its images lie 9.5 Å apart. There, at one mean-value k-point, away from Γ, VASP relaxed 29 defect structures with PBEsol, and then, with r²SCAN+rVV10, each defect's best at each charge that it held. A relaxation stops, often at its first step in the second functional, once it is predicted to gain under 4 meV more in the first or 8 meV in the second, and that gain is counted. One that runs out of steps may have up to 50 meV left. The size correction (after Kumagai and Oba) uses a static permittivity of 16 to 173 by axis.", "A limit is the Fermi level at which the first of these native defects costs nothing, and says nothing of whether a dopant dissolves or is shallow.", "The remaining notes are on the crystal's structure and ground state.", "Without spin–orbit coupling, a narrow gap in r²SCAN+rVV10 of a compound of Sb, Te, Hg or Tl can be too wide as well as too narrow."], "caution": "Some of these results are doubtful; see the notes after them.", "structure": {"cell": {"a": 14.327, "b": 3.842, "c": 9.507, "beta": 94.86}, "sites": [["As", "4i", 0.1178, 0, 0.4333], ["As", "4i", 0.2952, 0, 0.8632], ["Te", "4i", 0.4738, 0, 0.7213], ["Se", "4i", 0.1373, 0, 0.9653], ["Se", "4i", 0.2662, 0, 0.3298]], "relaxed_in": "r²SCAN+rVV10", "starting_structure": "a calculated one, made by putting other elements into a structure from the Materials Project or the Crystallography Open Database and relaxing it with the learned potential PET-OMat"}, "values": {"host_band_gap_eV": 1.0, "p_type_limit_above_valence_band_eV": null, "n_type_limit_below_conduction_band_eV": null, "growth_for_these_limits": "the best for each doping"}, "ground_state": {"method": "r²SCAN+rVV10", "program": "our DFT code", "energy_above_hull_meV_per_atom": 2, "magnetic_order": "none"}, "notes_on_the_results": {"notes": ["The perfect crystal gains by a distortion that a defect or a carrier set off in another calculation, so it is probably unstable at 0 K, and these numbers are for the undistorted form.", "Aligned by the mean electrostatic potential, HSE06's valence-band top lies 0.13 eV below r²SCAN+rVV10's, and its conduction-band bottom 0.15 eV above r²SCAN+rVV10's, whose gap is 0.71 eV with the supercell's settings. These values leave out spin–orbit coupling, which narrows the ground state's gap by 0.06 eV. The chemical potentials are bounded by the crystal's competing phases, calculated in our DFT code with r²SCAN+rVV10 at 0 K. Any lower form of its own formula is ignored. These energies put the crystal 2 meV per atom above its competing phases of other formulas, which is within the functional's error, so it is taken as level with them, which narrows the chemical potentials' range or fixes them.", "p-type limit: not settled, since the whole cell rearranged around interstitial As (5+) and interstitial As (6+), which might pin first. The structures that did settle put it at −0.02 eV or more, counted from the valence-band top into the gap. Only with the Fermi level at that value would interstitial As (3+) cost nothing. This is with chemical potentials, counted from the elements at 0 K, of −0.02 eV for As, 0.00 eV for Te and −0.22 eV for Se, in equilibrium with elemental Te, solid As₂Se₃ from the Materials Project and solid As₂Te₃ from the Materials Project.", "In that growth, with the Fermi level at the valence-band top, the formation energies, in the order in which the donors would pin it, are 0.06 eV for interstitial As (3+), 0.11 eV for the Se vacancy (2+), 0.28 eV for interstitial As (4+, spin 1/2), 0.11 eV for Te on As (+), 0.30 eV for the Te vacancy (2+), 0.25 eV for Se on As (+), 1.09 eV for interstitial As (2+, spin 1/2) and 0.76 eV for the Se vacancy (+, spin 1/2). Where a defect costs more at a greater charge, by these energies it never takes that charge with the Fermi level in the gap. Interstitial As (3+) has 2 Se at 2.45 Å and 2 Te at 2.95 Å.", "n-type limit: not settled, since the whole cell rearranged around the Te vacancy (2−) and one form of the As vacancy (3−), which might pin first. The structures that did settle put it at 0.24 eV or more, counted from the conduction-band bottom into the gap. With the Fermi level at that value, the As vacancy (3−) costs nothing. This is with chemical potentials, counted from the elements at 0 K, of 0.00 eV for As, −0.01 eV for Te and −0.23 eV for Se, in equilibrium with elemental As, solid As₂Se₃ from the Materials Project and solid As₂Te₃ from the Materials Project.", "In that growth, with the Fermi level at the conduction-band bottom, the formation energies, in the order in which the acceptors would pin it, are −0.72 eV for the As vacancy (3−), −0.23 eV for As on Te (−), −0.12 eV for As on Se (−), 0.14 eV for the As vacancy (2−, spin 1/2) and 0.67 eV for the Se vacancy (2−). For interstitial Se (2−) and interstitial Te (2−) there is only a rough estimate from PBEsol, by which each would pin the Fermi level later. Around the As vacancy (3−), its nearest Se (at first 2.42 Å away) moves about 0.15 Å inwards, and its 2 nearest Te (at first 2.69 Å away) move about 0.1 Å inwards.", "The Se vacancy (−) is left out, since it doesn't hold that charge here, and gives electrons to the conduction band or to distant atoms. Whether a defect holds a charge was tested only in PBEsol or r²SCAN, so a state that is left out might be held with the Fermi level between r²SCAN's band edge and HSE06's. A hole or an electron in a wide orbital that is made of a band's own states is taken to move with that band's edge from r²SCAN to HSE06. The formation energies above include that change, which is 0.13 eV for interstitial As (4+, spin 1/2), 0.15 eV for interstitial As (2+, spin 1/2) and 0.13 eV for the As vacancy (2−, spin 1/2)."]}, "run_times": {"this_property": ["Our DFT code, r²SCAN single point, 2 runs (10 atoms): 8 s (40 k-points) and 13 s (144 k-points) on 4 vCPUs (AMD EPYC).", "Our DFT code, r²SCAN single point with band energies (10 atoms, 108 k-points, bands at 158 k-points): 12 s on 16 vCPUs (AMD EPYC).", "Our DFT code, r²SCAN single point with band energies, 4 runs (10 atoms): from 11 s (108 k-points, bands at 11 k-points) to 17 s (80 k-points, bands at 4 k-points) on 4 vCPUs (AMD EPYC), summing to 56 s.", "Our DFT code, HSE06 single point with band energies (10 atoms, 60 k-points, bands at 8 k-points): 3.5 min on 16 vCPUs (AMD EPYC).", "Our DFT code, r²SCAN DFPT Γ-point phonons, permittivity and Born charges with their ground state (10 atoms, 108 k-points, further k-points of its own for the field's response): 2.0 min on 16 vCPUs (AMD EPYC).", "Our DFT code, r²SCAN DFPT Γ-point phonons with their ground state (10 atoms, 432 k-points): 2.4 min on 16 vCPUs (AMD EPYC).", "pydefect, finite-size charge corrections, 44 runs: 2 to 4 s each on 4 vCPUs, summing to 2.2 min.", "Its runs, timed or not, include those on the perfect crystal, and any on an element, but not those behind its hull of competing phases."]}}